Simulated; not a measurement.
{"formula": "Au3In2", "space_group": "P-3m1", "property": "plasma frequency and Fermi velocity", "method": {"name": "r²SCAN", "program": "The DFT code and BoltzTraP2 26.3.1", "known_error": "In our tests on 28 metals, its plasma frequencies missed the measured ones by 13% in the median and were mostly too high, most of all in the magnets Fe and FeSn, at 1.7 and 2.6 times the measured."}, "notes": ["BoltzTraP2 interpolated the bands from 1675 irreducible k-points. The sums over the Fermi surface are at 300 K, without spin–orbit coupling. The plasma frequency is Drude's, unscreened. All electrons are taken to have one mean free path λ, which isn't calculated. Correlations that make electrons heavier are left out."], "structure": {"cell": {"a": 4.616, "c": 5.748}, "sites": [["Au", "1a", 0, 0, 0], ["Au", "2d", "1/3", "2/3", 0.1944], ["In", "2d", "1/3", "2/3", 0.6786]], "relaxed_in": "r²SCAN", "starting_structure": "a calculated one from the Materials Project"}, "values": {"plasma_frequency_eV": 6.92, "rms_fermi_velocity_1e5_m_per_s": 12.1, "resistivity_times_mean_free_path_1e-16_ohm_m2": 12.7, "lowest_plasma_frequency_eV": 6.31, "highest_plasma_frequency_eV": 7.2, "resistivity_times_mean_free_path_along_best_axis_1e-16_ohm_m2": 11.8, "resistivity_times_mean_free_path_along_worst_axis_1e-16_ohm_m2": 15.0}, "ground_state": {"method": "r²SCAN", "program": "dft", "energy_above_hull_meV_per_atom": 7, "magnetic_order": "none"}, "notes_on_the_results": {"notes": ["The plasma frequency is 7.20 eV in the ab plane and 6.31 along c, with a root mean square of 6.92.", "The resistivity times λ is 11.8 × 10⁻¹⁶ Ω m² in the ab plane and 15.0 along c, with a harmonic mean of 12.7."]}, "run_times": {"this_property": ["r²SCAN single point with band energies, 5 runs (5 atoms, 525 k-points): from 9 s (bands at 94 k-points) to 28 s (bands at 231 k-points) on 4 vCPUs (AMD EPYC), summing to 83 s.", "r²SCAN single point with band energies, 2 runs (5 atoms, 525 k-points): 17 s (bands at 606 k-points) and 20 s (bands at 1,675 k-points) on 16 vCPUs.", "BoltzTraP2, band interpolation and Boltzmann transport, 4 runs (5 atoms, 4 bands): from 7 s (94 irreducible k-points) to 20 s (1,675 irreducible k-points) on 4 vCPUs (AMD EPYC), summing to 47 s.", "Together these used 19 vCPU-minutes."]}}